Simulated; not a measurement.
{"material": "amorphous Al₆₅Y₂₇Si₈ oxynitride with 11% N", "family": "amorphous high-κ oxides", "design": {"base": "Al", "second": "Y", "second_percent": 27, "third": "Si", "third_percent": 8, "fourth": null, "fourth_percent": 0, "nitrogen": 11}, "nominal_atomic_percent": {"Al": 26.43, "N": 6.53, "O": 52.82, "Si": 3.25, "Y": 10.98}, "method": "One cell of this glass, which learned potentials quenched from the melt and DFT then relaxed. One cell's values scatter about the glass's. Springs kept the hot anions from pairing. So fast a quench leaves more disorder than a real glass has, and the composition may really crystallise or unmix. VASP then calculated the cells in r²SCAN+rVV10 at one k-point, without spin. A cell counts as relaxed if no force is over 0.15 eV/Å. A learned potential proposes how the ions follow a strain or a field, and directions in which it slides are pinned. That can leave one cell's modulus a fifth too high. The moduli are Voigt's averages, an upper bound. Neighbours are counted within 1.32 times the cation's usual distance to its three nearest anions, and their means are over the cations. The mean bond length averages each kind of bond's median. The formation energy is from the elements' crystals and molecules, whose runs had their own cutoff and k-meshes, with no correction. The electrons' responses are plain r²SCAN's. The spectrum is of independent electrons on a finer mesh, with the empty bands raised by HSE06's shift. Tauc's line is fitted where α is 30,000 to 200,000 per cm, and no gap is given where it ends well below the cells' lowest transitions. The index is at 633 nm, from ε∞ in a finite field, with that spectrum's dispersion.", "check_against_measurements": {"summary": "Against measurements on dense films and bulk glasses of oxides and oxynitrides, this method's mean error, and its root-mean-square error in a change, were: density 1% low and 5% (45 cases); Young's modulus 18% low and 21% (29 cases); index 1% high and 3% (34 cases); dielectric constant κ 3% low and 37% (76 cases); Tauc gap 13% low and 23% (31 cases, and 1 with no value). Over amorphous materials of all sorts, they were 1% high and 2% for 50 bond lengths, and 1% high and 13% for 53 coordination numbers. No formation energy or thermal conductivity was compared.", "properties": {"density": {"bar": "met", "least_change_taken_as_resolved": "12%"}, "Young's modulus": {"bar": "missed, with an error in a change of 21% (23% among films), against a bar of 11% and 64% for predicting no change", "least_change_taken_as_resolved": "26%"}, "refractive index": {"bar": "missed, with an error in a change of 4.1% among films, against a bar of 3.5% and 19% for predicting no change", "least_change_taken_as_resolved": "7%"}, "dielectric constant κ": {"bar": "missed, with an error in a change of 37% (45% among films), against a bar of 15% and 90% for predicting no change", "least_change_taken_as_resolved": "57%"}, "Tauc gap": {"bar": "missed, with an error in a change of 23%, against a bar of 9% and 39% for predicting no change", "least_change_taken_as_resolved": "26%"}, "mean bond length": {"bar": "missed, with an error in a change of 2.7% among films, against a bar of 2% and 22% for predicting no change", "least_change_taken_as_resolved": "4%"}, "mean coordination number": {"bar": "missed, with an error in a change of 13% (15% among films), against a bar of 10% and 69% for predicting no change", "least_change_taken_as_resolved": "17%"}}}, "atoms_in_the_cell": {"Al": 27, "N": 6, "O": 54, "Si": 3, "Y": 11}, "density_g_per_cm3": 3.714, "youngs_modulus_gpa": 133.078, "mean_coordination": 4.878, "mean_bond_length_angstrom": 1.987, "formation_energy_ev_per_atom": -3.182, "bulk_modulus_gpa": 98.777, "shear_modulus_gpa": 52.169, "failures": [], "structure_from_the_learned_potential": {"cubic_cell_side_angstrom": 10.712, "positions_angstrom": {"Al": [[8.137, 4.583, 3.252], [1.493, 3.048, 5.946], [4.685, 6.108, 7.684], [5.193, 9.161, 7.857], [0.267, 3.688, 3.411], [2.348, 2.715, 0.214], [2.479, 8.009, 6.738], [5.421, 5.989, 2.819], [9.141, 9.212, 4.99], [1.554, 9.497, 0.459], [0.229, 0.295, 3.142], [5.878, 8.797, 4.582], [5.906, 2.807, 4.469], [7.803, 5.629, 8.491], [7.81, 0.277, 3.796], [7.805, 7.634, 2.688], [1.319, 0.306, 7.144], [2.522, 1.923, 3.218], [8.854, 3.74, 6.015], [9.689, 9.359, 0.666], [6.856, 0.479, 6.668], [9.635, 0.955, 6.582], [6.807, 4.269, 0.523], [10.552, 3.948, 9.938], [6.932, 10.509, 9.972], [9.119, 6.484, 0.004], [1.818, 5.312, 7.956]], "N": [[5.823, 9.698, 6.242], [7.527, 3.781, 4.806], [7.115, 0.989, 8.518], [7.615, 9.084, 3.812], [8.387, 0.208, 5.577], [3.544, 5.036, 8.622]], "O": [[8.48, 6.295, 3.777], [5.171, 4.385, 3.807], [9.063, 2.914, 9.704], [9.591, 7.912, 6.068], [3.648, 6.194, 2.65], [9.188, 0.61, 2.832], [10.384, 3.854, 5.15], [0.314, 10.378, 1.391], [2.027, 0.312, 3.78], [2.899, 2.116, 6.683], [10.67, 9.454, 4.072], [6.621, 1.464, 3.454], [8.906, 2.444, 7.21], [6.042, 9.012, 9.398], [0.25, 8.682, 10.278], [4.239, 10.677, 8.191], [2.184, 8.379, 1.648], [0.568, 4.279, 8.454], [8.969, 7.796, 1.265], [2.03, 3.315, 4.232], [6.387, 6.425, 7.818], [0.624, 2.662, 0.121], [5.825, 10.609, 0.671], [1.791, 4.801, 6.274], [8.724, 5.274, 6.907], [4.77, 4.941, 6.35], [6.872, 5.033, 2.103], [2.264, 9.721, 6.359], [4.245, 1.911, 3.874], [0.519, 1.55, 6.121], [4.051, 7.775, 7.509], [0.861, 5.447, 3.305], [0.598, 2.047, 2.761], [10.37, 10.371, 7.476], [8.866, 7.052, 9.061], [3.53, 2.012, 9.706], [5.614, 7.027, 4.417], [7.132, 2.587, 0.813], [1.687, 0.414, 8.821], [2.182, 7.219, 5.195], [8.553, 10.447, 10.698], [10.555, 5.499, 0.179], [7.836, 5.317, 10.307], [5.15, 4.383, 0.015], [9.448, 3.791, 2.439], [3.741, 6.771, 10.667], [3.1, 1.986, 1.571], [6.931, 3.772, 8.355], [1.343, 7.07, 7.733], [5.759, 1.875, 6.107], [6.185, 7.442, 1.911], [4.396, 9.493, 3.876], [2.595, 4.464, 0.334], [3.115, 10.098, 10.586]], "Si": [[7.928, 2.488, 8.599], [3.199, 0.442, 9.322], [3.848, 5.212, 10.276]], "Y": [[3.271, 5.191, 4.585], [4.663, 3.005, 7.806], [4.036, 0.429, 5.474], [2.305, 8.88, 3.757], [1.769, 6.21, 1.44], [5.329, 1.666, 1.71], [10.693, 6.173, 5.277], [9.357, 1.928, 1.121], [10.261, 8.323, 8.153], [6.787, 5.74, 5.654], [4.831, 8.595, 0.654]]}}, "structure_relaxed_by_dft": {"cubic_cell_side_angstrom": 10.698, "positions_angstrom": {"Al": [[8.124, 4.566, 3.239], [1.451, 3.063, 5.933], [4.668, 6.096, 7.679], [5.186, 9.136, 7.85], [0.269, 3.696, 3.402], [2.347, 2.713, 0.215], [2.465, 8.023, 6.739], [5.418, 5.98, 2.811], [9.127, 9.193, 4.98], [1.563, 9.495, 0.455], [0.233, 0.295, 3.148], [5.875, 8.782, 4.57], [5.892, 2.799, 4.471], [7.795, 5.644, 8.481], [7.796, 0.267, 3.793], [7.804, 7.616, 2.68], [1.376, 0.413, 7.125], [2.512, 1.927, 3.221], [8.849, 3.737, 6.011], [9.686, 9.345, 0.676], [6.843, 0.469, 6.665], [9.62, 0.949, 6.568], [6.803, 4.257, 0.508], [10.539, 3.929, 9.911], [6.921, 10.492, 9.968], [9.124, 6.484, 10.688], [1.805, 5.311, 7.948]], "N": [[5.819, 9.672, 6.232], [7.525, 3.758, 4.798], [7.101, 0.982, 8.512], [7.606, 9.065, 3.8], [8.367, 0.189, 5.578], [3.523, 5.018, 8.615]], "O": [[8.466, 6.279, 3.766], [5.168, 4.386, 3.819], [9.047, 2.916, 9.688], [9.573, 7.901, 6.07], [3.645, 6.193, 2.631], [9.18, 0.613, 2.839], [10.376, 3.877, 5.141], [0.325, 10.371, 1.393], [2.03, 0.311, 3.78], [2.804, 2.027, 6.713], [10.659, 9.426, 4.058], [6.6, 1.449, 3.455], [8.881, 2.438, 7.197], [6.038, 9.0, 9.387], [0.261, 8.651, 10.283], [4.242, 10.662, 8.184], [2.208, 8.379, 1.637], [0.577, 4.237, 8.421], [8.97, 7.778, 1.264], [2.028, 3.319, 4.235], [6.365, 6.42, 7.814], [0.624, 2.646, 0.111], [5.823, 10.592, 0.685], [1.8, 4.806, 6.266], [8.704, 5.261, 6.91], [4.753, 4.907, 6.357], [6.851, 5.002, 2.098], [2.264, 9.73, 6.36], [4.229, 1.924, 3.884], [0.48, 1.569, 6.053], [4.037, 7.76, 7.495], [0.873, 5.452, 3.294], [0.606, 2.049, 2.765], [10.401, 10.399, 7.471], [8.86, 7.062, 9.04], [3.533, 2.011, 9.7], [5.596, 7.015, 4.412], [7.129, 2.572, 0.798], [1.683, 0.405, 8.837], [2.183, 7.225, 5.196], [8.548, 10.431, 10.69], [10.555, 5.484, 0.151], [7.832, 5.322, 10.294], [5.146, 4.365, 10.698], [9.443, 3.789, 2.428], [3.75, 6.767, 10.636], [3.097, 1.99, 1.576], [6.907, 3.766, 8.353], [1.329, 7.066, 7.726], [5.737, 1.869, 6.111], [6.19, 7.419, 1.904], [4.404, 9.484, 3.848], [2.591, 4.461, 0.351], [3.133, 10.084, 10.585]], "Si": [[7.91, 2.48, 8.587], [3.203, 0.436, 9.318], [3.841, 5.2, 10.263]], "Y": [[3.262, 5.203, 4.568], [4.658, 2.986, 7.807], [4.024, 0.412, 5.456], [2.305, 8.865, 3.747], [1.755, 6.221, 1.422], [5.318, 1.669, 1.707], [10.687, 6.183, 5.281], [9.355, 1.911, 1.107], [10.252, 8.363, 8.142], [6.762, 5.713, 5.646], [4.819, 8.582, 0.68]]}}, "run_times": ["melt and quench on the learned potential PET-MAD-S 1.6 (with VASP's single points, to correct its pressure), 6 runs (98 to 101 atoms): 5,494 to 8,224 s each on 4 vCPUs (AMD EPYC).", "r²SCAN+rVV10 relaxation in VASP, 6 runs (98 to 101 atoms): 185 to 381 s each on 16 vCPUs (AMD EPYC, Intel Xeon).", "r²SCAN response to a field in VASP, 4 runs (98 to 101 atoms): 1,106 to 2,168 s each on 16 vCPUs (AMD EPYC, Intel Xeon).", "r²SCAN+rVV10 force constants in VASP, 4 runs (98 to 101 atoms): 488 to 614 s each on 16 vCPUs (AMD EPYC).", "r²SCAN+rVV10 elastic constants in VASP, 6 runs (98 to 101 atoms): 648 to 1,317 s each on 16 vCPUs (AMD EPYC, Intel Xeon).", "HSE06 levels in VASP, 4 runs (98 to 101 atoms): 112 to 220 s each on 16 vCPUs (AMD EPYC, Intel Xeon).", "r²SCAN optical spectrum in VASP, 4 runs (98 to 101 atoms): 384 to 833 s each on 16 vCPUs (AMD EPYC, Intel Xeon)."]}